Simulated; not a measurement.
{"formula": "Sr3Al2SnSi", "space_group": "Imm2", "property": "Bader charges", "method": {"name": "r²SCAN, with Bader's analysis of the density", "program": "our DFT code", "known_error": "In our tests on over 100 crystals, our DFT code's and VASP's mean charges of an element differed by 0.01 e in the median, and by about 0.3 e at most, in perchlorates, where our DFT code's match a calculation with all the electrons."}, "notes": ["Sites are numbered by element in the order of the structure's list, and are given only where an element's atoms differ by 0.05 e or more.", "A Bader charge is not an oxidation state: in a salt it's usually smaller, and in an alloy it also counts how the atoms share the space.", "Our own script averages the atoms' charges, and gives any maximum of the density on a bond between two like atoms of a non-metal or metalloid to those atoms.", "Electrons between the atoms, as in an electride, count as an atom's unless the density has a maximum there.", "The values leave out spin–orbit coupling."], "values": {"mean_charges_e": {"Sr": 1.34, "Al": 0.25, "Sn": -2.19, "Si": -2.33}, "charges_of_unlike_sites_e": {"Al1": 0.63, "Al2": -0.13}, "mean_basin_volumes_Å3": {"Sr": 22.2, "Al": 23.0, "Sn": 50.8, "Si": 46.4}}, "structure": {"cell": {"a": 4.348, "b": 4.925, "c": 19.573}, "sites": [["Sr", "2a", 0, 0, 0], ["Sr", "2a", 0, 0, 0.3679], ["Sr", "2b", 0, 0.5, 0.6783], ["Al", "2b", 0, 0.5, 0.1125], ["Al", "2b", 0, 0.5, 0.2424], ["Sn", "2a", 0, 0, 0.8226], ["Si", "2a", 0, 0, 0.5431]], "relaxed_in": "r²SCAN", "starting_structure": "a calculated one from the Open Quantum Materials Database"}, "ground_state": {"method": "r²SCAN", "program": "our DFT code", "energy_above_hull_meV_per_atom": 15, "magnetic_order": "none"}, "run_times": {"this_property": ["Our DFT code, r²SCAN single point with Bader charges (7 atoms, 480 k-points): 24 s on 4 vCPUs (AMD EPYC)."]}}